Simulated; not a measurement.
{"material": "amorphous N₅₀Si₅₀ at 2.854 g/cm³", "nominal_atomic_percent": {"N": 50.0, "Si": 50.0}, "how_its_cells_were_made": "Learned potentials (NEPs) cooled 6 melts of about 100 atoms (starting temperature 4100 to 4500 K) at 7.6 to 120 K/ps, at the stated density. Of several coolings of each, the amorphous one of lowest energy was annealed by the learned potential PET-MAD. The amorphous ones were 6 from NEP89. VASP, in r²SCAN+rVV10 without spin, then relaxed each glass's atoms at 0 K. Springs hindered gas molecules from forming while it was hot. The density is an input. So fast a quench leaves far more dangling bonds than a real film has, and the composition may really crystallise or unmix.", "cell": "Number 6 of 6. One cell's values scatter about the glass's.", "atoms_in_the_cell": {"N": 50, "Si": 50}, "structure": {"method": "A learned potential's quench, last relaxed in r²SCAN+rVV10 by our DFT code.", "cubic_cell_side_angstrom": 10.698, "positions_angstrom": {"N": [[2.46, 4.59, 0.48], [5.91, 3.3, 1.77], [5.9, 7.57, 2.28], [7.06, 6.61, 4.99], [1.49, 8.81, 9.92], [0.34, 9.82, 7.38], [6.24, 4.73, 6.92], [5.26, 0.84, 0.51], [10.2, 0.75, 3.56], [8.52, 0.19, 7.86], [8.48, 3.23, 0.49], [4.42, 3.34, 9.76], [1.78, 7.62, 6.55], [10.63, 3.78, 9.59], [8.71, 8.18, 6.83], [2.64, 1.7, 0.59], [3.07, 5.57, 8.26], [2.27, 6.3, 4.23], [4.42, 6.82, 6.03], [4.59, 2.18, 6.97], [0.92, 9.34, 4.48], [8.79, 4.12, 5.8], [3.09, 8.01, 1.62], [8.26, 1.61, 5.57], [5.37, 8.72, 10.56], [3.28, 3.25, 3.0], [6.41, 7.24, 8.03], [3.69, 0.56, 9.0], [2.34, 0.85, 3.58], [0.44, 2.49, 1.56], [4.75, 0.45, 4.74], [5.71, 10.2, 7.28], [2.23, 2.92, 8.07], [7.98, 2.95, 8.21], [10.42, 4.98, 1.51], [3.6, 4.32, 5.78], [0.6, 3.08, 4.4], [2.92, 10.37, 6.53], [3.89, 8.34, 8.3], [4.61, 6.37, 10.37], [8.69, 5.7, 8.17], [6.03, 3.22, 4.61], [7.65, 5.41, 2.26], [10.2, 6.96, 4.74], [4.94, 5.41, 3.53], [0.91, 4.92, 6.42], [1.07, 10.25, 1.56], [8.56, 2.96, 3.19], [10.45, 2.36, 7.14], [0.54, 0.96, 9.66]], "Si": [[3.66, 4.98, 9.88], [4.06, 10.01, 7.83], [5.62, 2.55, 0.16], [5.18, 7.64, 9.23], [1.04, 1.05, 0.64], [6.38, 10.18, 0.13], [2.32, 2.44, 4.32], [1.53, 9.34, 6.19], [7.59, 9.42, 4.21], [9.39, 9.79, 6.84], [3.59, 1.18, 5.85], [9.07, 0.26, 4.81], [6.95, 9.01, 2.11], [0.34, 9.94, 9.12], [8.56, 7.53, 5.21], [6.45, 6.28, 3.28], [3.68, 0.41, 0.03], [2.49, 3.15, 1.43], [5.92, 10.2, 5.61], [9.13, 8.29, 1.67], [3.79, 5.76, 4.79], [0.08, 8.07, 3.48], [10.23, 2.42, 3.17], [7.81, 3.04, 4.75], [7.62, 3.69, 1.91], [4.7, 7.56, 1.01], [3.79, 2.24, 8.52], [3.24, 7.11, 7.33], [7.6, 2.3, 9.83], [0.5, 7.29, 10.02], [8.8, 1.78, 7.23], [6.98, 0.25, 8.73], [1.98, 7.04, 2.66], [5.01, 3.69, 3.19], [8.14, 7.38, 8.27], [10.13, 3.6, 0.53], [0.63, 2.46, 8.63], [0.97, 10.61, 3.31], [2.33, 9.3, 0.68], [9.26, 8.65, 10.03], [1.01, 6.43, 5.51], [7.91, 4.41, 7.32], [3.92, 0.03, 3.25], [8.99, 6.03, 1.21], [9.98, 5.45, 9.31], [2.43, 4.39, 7.15], [6.03, 6.43, 6.47], [1.22, 5.77, 1.01], [5.18, 3.58, 6.14], [10.52, 3.63, 5.91]]}}, "density": {"method": "It's an input.", "g_per_cm3": 2.85}, "pressure": {"method": "The static pressure at that density, in r²SCAN+rVV10 by our DFT code.", "known_error": "It was within 1.5 GPa of VASP's in 19 films. It depends on the quench, and isn't a prediction of a deposited film's stress.", "gpa": -4.9}, "thermal_conductivity": {"method": "Calculated by the harmonic theory of Allen and Feldman, in r²SCAN+rVV10 without spin, by our plane-wave PAW DFT code. That relaxed the cell's atoms again at its volume, to 0.003 eV/Å, and found its force constants by perturbation theory, at 500 eV and the k-point (¼, ¼, ¼). They were interpolated to 4×4×4 wavevectors, with the long-ranged forces of the Born charges. A mode's diffusivity sums its couplings to the others by the heat flux, and we gave that sum's delta function a Gaussian's standard deviation of 1.7 meV, which is four spacings of the lower half of the modes. The modes have Bose–Einstein statistics, and the structure is frozen at every temperature. Anharmonicity, the long free paths of sound waves, any electrons' heat and a film's interfaces are left out.", "known_error": "It failed its check, and can read far too low. For 17 films of silicon nitride, silicon and carbon at room temperature, it gave a median 0.7 of the measured value, and 0.4 to 1.0 for eight in ten. It told them apart no better than one constant does. Hydrogenated silicon came out at a third of the measured value, and a bulk diamond-like carbon at under a tenth. Three carbon films read 0.8 to 1.5 at room temperature, and 0.4 to 0.9 at 100 K.", "cautions": ["Some of these results are doubtful; see the notes after them."], "at_300_k_w_per_m_k": 1.25, "along_x_y_and_z_at_300_k_w_per_m_k": [1.24, 1.2, 1.31], "by_temperature_w_per_m_k": {"100 K": 0.486, "150 K": 0.772, "200 K": 0.985, "250 K": 1.14, "300 K": 1.25, "400 K": 1.4, "500 K": 1.48, "600 K": 1.53}, "notes_on_the_results": {"cautions": ["In this cell, halving or doubling the Gaussian changes the value at 100 K by 19%."]}}, "dielectric_response": {"method": "Perturbation theory in r²SCAN+rVV10 by our DFT code, on a shifted 2×2×2 mesh, with the ions' part from the harmonic modes at Γ. One soft mode can dominate that part in a cell.", "known_error": "These weren't checked against measurements, and defect levels in a quenched cell's gap can inflate them. In 16 cells the electronic constant was a median 7% above that of a method in VASP, and the static one 11%.", "electronic_dielectric_constant": 6.94, "static_dielectric_constant": 13.3, "mean_born_charges_e": {"N": -2.74, "Si": 2.74}}, "run_times": ["r²SCAN+rVV10 relaxation, perturbation theory with a field and Allen–Feldman sums in our DFT code (100 atoms): 894 s on 16 vCPUs (AMD EPYC)."]}